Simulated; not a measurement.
{"formula": "FeRhPt", "space_group": "Cmcm", "property": "magnetocrystalline anisotropy and orbital moments", "method": {"name": "r²SCAN with spin–orbit coupling, in the projected form, by second variation, summed by tetrahedra", "program": "dft", "known_error": "On 20 ferromagnetic metals in our tests, given their measured structures and orders, it had the measured easy direction for 16 and the anisotropy constant within a factor of two for 10, but another order can reverse its sign. r²SCAN has no unique form for spins that can tilt. On 60 random magnets with small cells, in the DFT code but with smearing, older PAW data and coarser k-meshes, the spin–orbit part in its multicollinear form, which we trust less, differed from the projected form's by a median of 21%, and had the other sign for 6. In the projected form, second variation came within 10% of self-consistent runs for 56 of the 58 of those that had both."}, "notes": ["The anisotropy field is 2K/M, the magnetic hardness is √(K/μ₀M²), and the bound on the energy product is for a coercivity as large as that field.", "With so heavy an element, second variation can be a third off a self-consistent result.", "The anisotropy is for 0 K, and includes the dipolar energy. We haven't tested the orbital moments against measurements.", "The remaining notes are on the crystal's structure and ground state.", "r²SCAN puts the magnetic metals Cr, Fe and Co too low in energy beside many of their compounds, so one that has been made can seem unstable, most of all where that element is among its competing phases.", "The magnetic orders were compared without spin–orbit coupling, which is strong on Rh, and can change which is lowest.", "r²SCAN can give a metal moments that are too large, or that the real one lacks, and can choose the wrong order."], "structure": {"cell": {"a": 3.662, "b": 11.748, "c": 3.914}, "sites": [["Fe", "4c", 0, 0.0837, 0.25], ["Rh", "4c", 0, 0.4207, 0.25], ["Pt", "4c", 0, 0.7447, 0.25]], "relaxed_in": "r²SCAN", "starting_structure": "a calculated one from the Alexandria database"}, "values": {"anisotropy_constant_MJ_per_m3": 1.99, "anisotropy_energy_meV_per_magnetic_atom": 0.52, "easy_axis": "b", "hard_axis": "c", "direction_is_clear_of_the_k_point_error": true, "anisotropy_field_T": 4.2, "magnetic_hardness_parameter": 1.34, "bound_on_the_energy_product_kJ_per_m3": 277, "spin_magnetisation_T": 1.18, "orbital_moments_μB": {"spins along b": {"Fe": 0.068, "Rh": 0.051, "Pt": 0.048}, "spins along a": {"Fe": 0.072, "Rh": 0.041, "Pt": 0.05}}}, "ground_state": {"method": "r²SCAN", "program": "dft", "energy_above_hull_meV_per_atom": 54, "magnetic_order": "ferromagnetic"}, "notes_on_the_results": {"notes": ["Spin–orbit coupling is added to the collinear state by second variation. In r²SCAN the spin moments within atomic spheres are Fe 3.41, Rh 0.72, Pt 0.28 μB. The magnetic atoms are taken to be those of Fe.", "The easiest direction is b. Spins along a cost 0.52 meV per magnetic atom more, and along c, the hardest, 0.62. The barrier between the first two is K = 1.99 MJ/m³, to within about 0.14 from the k-points and how they are summed.", "In meV per magnetic atom, the energy along a less that along b is made of +0.54 from spin–orbit coupling in second variation with smearing, −0.01 from removing the smearing and −0.01 from the dipolar fields between the atoms (without a sample's shape). Half the change in each element's spin–orbit energy is Fe +0.01, Rh −0.97, Pt +1.50. That splits what two elements cause together equally between them, and would add up to the first part if second order were exact.", "Orbital moments are means over a site's atoms, projected on orthogonalised (Löwdin) atomic orbitals, in second variation, and positive where parallel to the atom's spin.", "The dipolar part is summed over the spin density of the run without spin–orbit coupling. It leaves out each atom's field on itself, taking an atom to be all the points that lie nearest to it.", "In its projected form, r²SCAN sees the spin density only along the direction that is being tested, so a tilt of the spins away from that direction has no exchange field.", "The finest k-mesh has 15,552 points. The directions' energies are summed on it by tetrahedra, which have no smearing but converge more slowly with the k-mesh. The density, the spin and orbital moments and the elements' shares have a Gaussian smearing of 0.1 eV. The PAW data and the cutoff, of 627 eV, are the defaults of the DFT code."]}, "run_times": {"this_property": ["r²SCAN single point (6 atoms, 576 k-points, spin-polarised): 33 s on 4 vCPUs (Intel Xeon).", "NumPy and SciPy, dipolar sum over the spin density: 3 s on 4 vCPUs (Intel Xeon).", "r²SCAN single point with force-theorem magnetic anisotropy, continued from the converged state, 2 runs (6 atoms, 576 k-points, spin-polarised): 7.8 min (15,552-point k-mesh for the non-self-consistent bands) and 14 min (4,608-point k-mesh for the non-self-consistent bands) on 4 vCPUs (Intel Xeon).", "Together these used 89 vCPU-minutes."]}}